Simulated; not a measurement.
{"formula": "Rb2Pu2O7", "space_group": "P2_1/c", "property": "relaxed structure and formation energy", "method": {"name": "r²SCAN+U (U = 1 eV on Pu)", "program": "dft", "known_error": "On 18 oxides and halides of Np and Pu in our tests, each left out of the fit of its elements' energies, it missed measured formation enthalpies by 0.04 eV per atom on average, but, partly against estimated enthalpies, it put some halides 0.05 to 0.27 too low."}, "notes": ["A learned potential took the relaxation's first steps, and DFT finished it. No distortion of lower symmetry was looked for, except any that an order of spins or orbitals brings, so the crystal may be unstable against one.", "The values with spin–orbit coupling rest on a further run, with no atom moved and the spins started along c. All the others leave it out.", "The hull is built from a list of measured and predicted phases of these elements, in the same method. Most of those were relaxed by a learned potential and then loosely by DFT, which in a few left the potential's cell as it was.", "The energies of the metals with a U, and of O₂, F₂ and Cl₂, each have a shift that is fitted to measured formation enthalpies.", "The density takes Pu's mass number as 244.", "A label such as O1 counts that element's sites, in the structure's order.", "The formation energy is relative to bcc Rb, Pu's fitted energy and O₂'s fitted energy.", "The moments on plutonium are the spins alone, without the orbital moment, which opposes the spin and is usually as large or larger. The real moments on plutonium, and their order, may be quite different, or they may vanish.", "Plutonium has no stable isotope, so this crystal is radioactive.", "Its gap is called direct or indirect in the zone of the magnetic cell, which is twice as large as the crystal's primitive cell and folds its bands.", "The formation energy isn't corrected for spin–orbit coupling.", "In our tests on NpO₂ and PuO₂, the gap in r²SCAN+U was 0.9 to 1.4 eV too narrow (against the measured gaps in McCleskey et al., J. Appl. Phys. 113, 013515, 2013).", "r²SCAN+U can choose the wrong magnetic order, or give one to a crystal that really has none."], "caution": "Some of these results are doubtful; see the notes after them.", "structure": {"cell": {"a": 7.203, "b": 8.005, "c": 6.981, "beta": 108.99}, "sites": [["Rb", "4e", 0.4969, 0.1262, 0.2207], ["Pu", "4e", 0.0113, 0.6182, 0.7805], ["O", "2a", 0, 0, 0], ["O", "4e", 0.0296, 0.6417, 0.1133], ["O", "4e", 0.2554, 0.1361, 0.8084], ["O", "4e", 0.2785, 0.6053, 0.8699]], "relaxed_in": "r²SCAN+U (U = 1 eV on Pu)", "before_relaxation": {"source": "a guess, made by putting other elements into another crystal's structure, and relaxing or resizing it with learned potentials", "space_group": "P2_1/c", "cell": {"a": 7.361, "b": 7.979, "c": 6.908, "beta": 108.5}, "sites": [["Rb", "4e", 0.4962, 0.1194, 0.2248], ["Pu", "4e", 0.0077, 0.6224, 0.7782], ["O", "2a", 0, 0, 0], ["O", "4e", 0.0208, 0.6397, 0.1123], ["O", "4e", 0.256, 0.1386, 0.8079], ["O", "4e", 0.2721, 0.6137, 0.8645]]}}, "values": {"formation_energy_eV_per_atom": -2.555, "energy_above_hull_meV_per_atom": 17, "band_gap_eV": 1.28, "gap_is_direct": true, "least_direct_gap_eV": 1.28, "density_g_per_cm3": 6.73, "volume_Å3_per_atom": 17.3, "magnetic_order": "antiferromagnetic", "kind_of_order_is_decided_in_this_method": true, "net_moment_μB_per_formula_unit": 0.0, "band_gap_with_spin_orbit_eV": 1.19, "dimensions_of_bonding": 3, "is_polar": false, "nearest_neighbours_Å": {"Pu–O": 1.82, "Rb–O": 2.78}, "neighbours": {"Rb": "7 O (6 at 2.78 to 2.88 and 1 at 3.23 Å) [1 more O at 3.55 Å]", "Pu": "6 O (2 at 1.82 and 4 at 2.15 to 2.29 Å, the nearest two 179° apart) [PuO₆ octahedron, uneven bonds, angles 73 to 117°]", "O1": "2 Pu at 2.15 Å (180° apart)", "O2": "3 Pu (1 at 2.26, 1 at 2.27 and 1 at 2.29 Å) and 1 Rb at 3.23 Å", "O3": "1 Pu at 1.82 Å and 3 Rb (1 at 2.78, 1 at 2.81 and 1 at 2.84 Å)", "O4": "1 Pu at 1.82 Å and 3 Rb (1 at 2.79, 1 at 2.84 and 1 at 2.88 Å)"}, "shortest_distances_of_other_pairs_Å": {"Pu–Pu": 3.65, "Rb–Rb": 3.7}, "lowest_mixture_of_other_formulas": [{"formula": "RbPuO4", "space_group": "P2_1/c", "share_of_atoms": 0.545, "formation_energy_eV_per_atom": -2.346, "structure_is_by_analogy": true}, {"formula": "Rb2PuO4", "space_group": "I4/mmm", "share_of_atoms": 0.318, "formation_energy_eV_per_atom": -2.441, "structure_is_from": "the Materials Project"}, {"formula": "PuO2", "space_group": "Fm-3m", "share_of_atoms": 0.136, "formation_energy_eV_per_atom": -3.613, "structure_is_from": "the Materials Project"}], "energy_above_that_mixture_meV_per_atom": -6}, "notes_on_the_results": {"notes": ["Through its 6 O, Pu shares an edge with 1 Pu, and corners with 5 Pu (Pu–O–Pu 125 to 180°). That count leaves out Rb.", "The crystal lies 17 meV per atom above another structure of this formula, one built by analogy with a form of Rb₂U₂O₇, in space group P-1. That structure has a formation energy of −2.572 eV per atom and 17.5 Å³ per atom, and is listed with 22 atoms in its primitive cell. On its own mesh of k-points, that structure's gap is 1.2 eV in r²SCAN+U (a full calculation may find another magnetic order, and a gap that differs by about 1 eV).", "The relaxed crystal is itself among the listed phases, one built by analogy with a form of Rb₂U₂O₇.", "Occupations of the f shells' natural orbitals, out of 1 for each spin, with U = 1 eV on Pu: Pu, majority 0.99, 0.98, 0.63, 0.32, 0.31, 0.17 × 2 and minority 0.51, 0.23, 0.22, 0.15, 0.11, 0.07, 0.01. These 5f orbitals are found without spin–orbit coupling, which would mix them, so the real states are combinations of them.", "The electrons with a U may settle in several states, and this is the lowest that a search found in this cell."]}, "run_times": {"relaxation_and_ground_state": ["The learned potential PET-OMat, first guess at the structure, which DFT may not use (22 atoms): 9 s on 4 vCPUs (AMD EPYC).", "r²SCAN+U single point, 3 runs (22 atoms): from 66 s (48 k-points, light settings) to 2.3 min (24 k-points, spin-polarised) on 4 vCPUs (Intel Xeon), summing to 4.6 min.", "r²SCAN+U single point, 25 runs (spin-polarised): from 20 s (22 atoms, 60 k-points, light settings) to 4.0 min (44 atoms, 60 k-points) on 16 vCPUs, summing to 42 min.", "r²SCAN+U search for the lowest filling of the orbitals (22 atoms, 6 k-points, spin-polarised, light settings): 3.1 min on 4 vCPUs (Intel Xeon).", "r²SCAN+U search for the lowest filling of the orbitals (44 atoms, 4 k-points, spin-polarised, light settings): 23 s on 16 vCPUs (AMD EPYC).", "r²SCAN+U relaxation (22 atoms, 48 k-points, spin-polarised, 10 steps): 5.1 min on 16 vCPUs (Intel Xeon).", "r²SCAN+U single point with band energies, 3 runs (44 atoms, spin-polarised): from 71 s (12 k-points, bands at 12 k-points) to 17 min (60 k-points, bands at 83 k-points) on 16 vCPUs, summing to 29 min.", "r²SCAN+U+SOC single point with band energies (44 atoms, 12 k-points, bands at 12 k-points): 34 min on 16 vCPUs (Intel Xeon).", "Together these used 30 vCPU-hours."]}}